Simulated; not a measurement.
{"title": "Dissociative adsorption, on bare Mo(110): WF₆ dissociates at its bond to F", "sort": "dissociative adsorption", "process": "Steps of this sort occur in chemical vapour and atomic layer deposition. These molecules and this surface are one of many combinations that were calculated for comparison, and need not be a working process.", "equation": "WF₆ → WF₅* + F*", "notation": "A star marks what is bound to the surface.", "surface": "bare Mo(110)", "molecules": ["WF₆, tungsten hexafluoride"], "series": [{"series": "on several surfaces: WF₆ dissociates at its bond to F", "what_changes": "the surface", "here": "bare Mo(110)"}, {"series": "on bare Mo(110): MF₆ dissociates at its bond to F", "what_changes": "the central atom M", "here": "W"}, {"series": "on bare Mo(110): WL₆ dissociates at its bond to L", "what_changes": "the ligand L", "here": "F"}, {"series": "on bare Mo(110): WF₆ loses one F after another, the first as it arrives from the gas", "what_changes": "the number of ligands already lost", "here": 0}], "method": {"slab": "The slab was cut from the bulk crystal, with 4 atomic layers. The lowest 2 are held at the bulk's places. The cell has r²SCAN+rVV10's own lattice constants. For this record DFT relaxed all but the 32 held atoms of the slab's 64 (Mo₆₄), in a periodic cell of 10.89 by 10.89 Å at 109° (1.12 nm²) that is 25 Å high.", "dft": "Plane-wave PAW DFT in our DFT code, with a cutoff of 570 eV (around which the plane waves fade out), a 3×3 mesh of k-points centred on Γ, Gaussian smearing of 0.2 eV and a dipole correction. Each gas is one molecule in a box, at the same cutoff. Structures were converged on r²SCAN+rVV10's own forces, to 0.03 eV/Å unless a doubt says otherwise, by our optimiser, in which a learned potential only chooses the next point. Each energy is then a single point with a search for lower electronic states, magnetic ones included. The values in rev-vdW-DF2 and RPBE are such single points on r²SCAN+rVV10's structures, and not those methods' own minima or saddles. RPBE has no dispersion term, so can put a state that dispersion binds, as it does a large adsorbed molecule, far too high.", "search": "Paths were searched with the potential PET-MAD (PET-MAD-S 1.6, learned from r²SCAN without spin), with D3(BJ) added. From 6 choices of reacting atoms it relaxed 260 poses with the bonds half made, tried to climb from 34 of them to saddles, and drove the bonds from 20 other starts, and found 14 paths, repeats included. The choices were of these sorts: over one Mo atom; with the molecule's W brought to a Mo atom bonded to ten Mo, and its F to a Mo atom bonded to ten Mo; with only the ligand brought to a Mo atom bonded to ten Mo. A second learned potential made 184 further searches for saddles and relaxed 200 poses of the adsorbed gas. The path that is given began as the second potential's proposal. 9 of the lowest paths were then tried in DFT. The record gives one that runs downhill from the gas if there is one, and otherwise the lowest, preferring those without side reactions. Each saddle has a negative curvature in DFT, and was followed down on both sides. A lower path, or another reaction altogether, may exist. Any barrier between the gas and the path's start wasn't searched for in DFT.", "zero_point_terms": "They are harmonic, from the vibrations of 8 atoms at and around the reacting bonds, with all the others held. Each is for r²SCAN+rVV10's own states, and needn't suit a method whose value is between others.", "warnings": "The optimiser's points go through the program's interface for dynamics, which can warn of a trajectory's energy whenever the search jumps to an unrelated structure. A real change of electronic state at a given structure shows against its single point, and is then listed as a doubt."}, "known_errors": ["This sort of step missed our check against measurements. Against 10 barriers from the gas to the dissociation of H₂, CH₄ and NH₃ on elemental metals, derived from experiments, r²SCAN+rVV10 was off by 0.34 eV on average (55% of their mean size), and too low in 9. Of 24 differences over 0.3 eV between those cases, r²SCAN+rVV10 had the right sign in 24, and was off by 0.26 eV (35%) on average. Most of the references are for a rigid face, where ours relaxes. That of H₂ on Ru is on the way in from the gas, where ours is a later saddle. No precursor was checked.", "In 97 random steps of this kind, searched with one potential, a second search with twice the tries found a path more than 0.1 eV lower, or one with no barrier, in 16, where barriers averaged 0.9 eV. Three slower ones hadn't ended, and neither search can find a mechanism that wasn't among its routes.", "On our structures, mostly of non-metals, VASP's single points repeated 133 of r²SCAN+rVV10's barriers to 0.008 eV on average (1% of their mean size), and 159 reaction energies to 0.012 eV (1%). A finer k-mesh moved such values by under 0.01 eV on average (under 1%), and by 0.17 eV at most.", "Energies are electronic ones, extrapolated to no smearing, with no zero-point, thermal or entropy terms and no spin–orbit coupling. They hold for this slab and coverage, and the slab's size wasn't varied for this case."], "doubts": ["Some of these results are doubtful; see the notes after them."], "reacting_bonds": {"site_and_mechanism": "over one Mo atom", "bonds_to_break": ["W65–F67"], "pairs_that_the_search_drew_together": ["W65–Mo52", "F67–Mo52"]}, "outcome": "One saddle was found on the path.", "values": [{"quantity": "barrier, for a later part of the step, with further reactions", "definition": "The energy of the saddle less that of the path's start. It isn't that of the equation as written, since other bonds have changed too (in the path's start, Mo49–W65, Mo53–W65, Mo56–W65 and Mo64–F71 formed, and W65–F71 lengthened by over a fifth).", "eV": {"r²SCAN+rVV10": 0.01, "rev-vdW-DF2": 0.0, "RPBE": -0.01}, "agreement": "The slab's 2 methods with dispersion span 0.01 eV.", "zero_point_term_to_add_eV": {"r²SCAN+rVV10": -0.01}}, {"quantity": "saddle's energy from the gas, for a later part of the step", "definition": "The energy of the saddle less that of the reactants apart. It's negative where the saddle lies below the gas's level.", "eV": {"r²SCAN+rVV10": -2.83, "rev-vdW-DF2": -2.23, "RPBE": -0.6}, "agreement": "The slab's 2 methods with dispersion agree on the sign, and span 0.60 eV, or 21% of r²SCAN+rVV10's value. RPBE, without dispersion, has the same sign as r²SCAN+rVV10.", "zero_point_term_to_add_eV": {"r²SCAN+rVV10": -0.03}}, {"quantity": "reverse barrier, for a part of the step, with further reactions", "definition": "The energy of the saddle less that of the path's end. It isn't that of the equation as written, since other bonds have changed too (in the path's end, Mo49–W65, Mo52–F71, Mo53–W65, Mo56–W65, Mo63–F71 and Mo64–F71 formed, and W65–F71 parted).", "eV": {"r²SCAN+rVV10": 1.21, "rev-vdW-DF2": 1.15, "RPBE": 1.19}, "agreement": "The slab's 2 methods with dispersion span 0.06 eV, or 5% of r²SCAN+rVV10's value.", "zero_point_term_to_add_eV": {"r²SCAN+rVV10": 0.0}}, {"quantity": "reaction energy, with further reactions", "definition": "The energy of the path's end less that of the reactants apart. It's negative where the step releases energy. The product is the minimum in which this path ends, and may not be the lowest. It isn't that of the equation as written, since other bonds have changed too (in the path's end, Mo49–W65, Mo52–F71, Mo53–W65, Mo56–W65, Mo63–F71 and Mo64–F71 formed, and W65–F71 parted).", "eV": {"r²SCAN+rVV10": -4.04, "rev-vdW-DF2": -3.38, "RPBE": -1.79}, "agreement": "The slab's 2 methods with dispersion agree on the sign, and span 0.66 eV, or 16% of r²SCAN+rVV10's value. RPBE, without dispersion, has the same sign as r²SCAN+rVV10.", "zero_point_term_to_add_eV": {"r²SCAN+rVV10": -0.03}}, {"quantity": "reaction energy to the lowest product found", "definition": "The same equation's energy, to the lowest product of a separate search over sites and conformers, which a learned potential proposed and DFT relaxed. No path to that product was calculated. This case's series take this value. Its route or site, before it relaxed: with the molecule's W brought to a Mo atom bonded to ten Mo, and its F to a Mo atom bonded to ten Mo. In it F66 is bonded to Mo63, Mo64 and Mo59.", "eV": {"r²SCAN+rVV10": -3.77, "rev-vdW-DF2": -3.15, "RPBE": -1.66}, "agreement": "The slab's 2 methods with dispersion agree on the sign, and span 0.62 eV, or 16% of r²SCAN+rVV10's value. RPBE, without dispersion, has the same sign as r²SCAN+rVV10."}], "notes": ["No rate is given, since the barrier or the vibrations that were calculated don't support one."], "states": {"about": "All of these are r²SCAN+rVV10's, unless a key names another method. An atom's number is its place in the cell, and a bonded neighbour is any atom within about 1.3 times the sum of the covalent radii, which at a saddle can be a mere contact. Energies count from the surface before the step, with any arriving gas far away. An imaginary wavenumber is from DFT's curvature along a direction that the optimiser's model gave, so its size is a lower limit. Where a molecule has no bound empty level, its LUMO is a state of its box. A d band's centre is taken from 10 eV below the Fermi level to 5 eV above. The dipole is the whole cell's, and is positive where its positive end is on top.", "in_order": [{"state": "the surface before the step", "is": "a minimum", "bonded_neighbours_Å": {"Mo52": "10 Mo at 2.65 to 3.14"}, "bader_charges_e": {"Mo52": -0.07}, "work_function_eV": 4.74, "d_band_centres_from_the_fermi_level_eV": {"Mo52": -0.34}, "dipole_e_Å": 0.08}, {"state": "the arriving gas", "is": "a molecule of WF₆", "lengths_Å": {"W65–F67": 1.84}, "bonded_neighbours_Å": {"W65": "F71 1.84, F70 1.84, F69 1.84, F66 1.84, F67 1.84, F68 1.84", "F67": "W65 1.84"}, "bader_charges_e": {"W65": 3.51, "F67": -0.58}, "homo_lumo_gap_eV": {"r²SCAN+rVV10": 5.94}}, {"state": "the path's start", "is": "a minimum", "energy_eV": -2.84, "lengths_Å": {"W65–F67": 2.22, "W65–Mo52": 2.48, "F67–Mo52": 2.3}, "bonded_neighbours_Å": {"Mo52": "F67 2.30, W65 2.48, 10 Mo at 2.59 to 3.27", "W65": "F66 1.90, F69 1.97, F68 1.99, F70 2.00, F71 2.21, F67 2.22, Mo52 2.48, Mo53 2.94, Mo49 2.96, Mo56 3.14", "F67": "W65 2.22, Mo51 2.24, Mo52 2.30"}, "bader_charges_e": {"Mo52": 0.19, "W65": 2.17, "F67": -0.72, "sum over the atoms from the gas": -1.93}, "work_function_eV": 5.49, "dipole_e_Å": -0.41, "other_bonds_since_the_reactants": "Mo49–W65, Mo49–F69, Mo51–F67, Mo53–W65, Mo53–F68, Mo56–W65, Mo56–F70 and Mo64–F71 formed, and W65–F71 lengthened by over a fifth"}, {"state": "the saddle", "is": "a saddle", "energy_eV": -2.83, "lengths_Å": {"W65–F67": 2.35, "W65–Mo52": 2.47, "F67–Mo52": 2.29}, "imaginary_wavenumber_per_cm": 70, "bonded_neighbours_Å": {"Mo52": "F67 2.29, W65 2.47, 10 Mo at 2.60 to 3.24", "W65": "F66 1.90, F69 1.96, F68 1.98, F70 2.00, F71 2.18, F67 2.35, Mo52 2.47, Mo49 2.95, Mo53 2.99, Mo56 3.23", "F67": "Mo51 2.17, Mo52 2.29, W65 2.35"}, "bader_charges_e": {"Mo52": 0.2, "W65": 2.16, "F67": -0.72, "sum over the atoms from the gas": -1.94}, "work_function_eV": 5.43, "dipole_e_Å": -0.37, "other_bonds_since_the_reactants": "Mo49–W65, Mo49–F69, Mo51–F67, Mo53–W65, Mo53–F68, Mo56–W65, Mo56–F70 and Mo64–F71 formed"}, {"state": "the path's end", "is": "a minimum", "energy_eV": -4.04, "lengths_Å": {"W65–F67": 4.8, "W65–Mo52": 2.56, "F67–Mo52": 3.77}, "bonded_neighbours_Å": {"Mo52": "F71 2.34, W65 2.56, 10 Mo at 2.65 to 3.21", "W65": "F66 1.85, F70 1.97, F69 1.97, F68 1.97, Mo52 2.56, Mo53 2.80, Mo56 2.88, Mo49 3.11", "F67": "Mo63 2.13, Mo62 2.26, Mo51 2.30"}, "bader_charges_e": {"Mo52": 0.24, "W65": 1.72, "F67": -0.73, "sum over the atoms from the gas": -2.47}, "work_function_eV": 4.86, "dipole_e_Å": -0.01, "other_bonds_since_the_reactants": "Mo49–W65, Mo49–F69, Mo51–F67, Mo52–F71, Mo53–W65, Mo53–F68, Mo56–W65, Mo56–F70 and 4 more formed, and W65–F71 parted"}]}, "structures": {"about": "Positions in Å of the reacting groups and the atoms that hold them, with the vacuum along +z. The slab is periodic in its plane, so two bonded atoms may be printed a cell apart. The minima and saddles are r²SCAN+rVV10's.", "the path's start": "Mo49 3.67 5.16 12.66; Mo51 5.49 -0.01 12.65; Mo52 4.49 2.50 12.47; Mo53 6.37 5.17 12.67; Mo56 7.29 2.59 12.69; Mo62 3.65 -2.57 12.59; Mo63 2.68 -0.03 12.50; Mo64 1.81 2.61 12.72; W65 5.03 3.48 14.68; F66 4.71 2.97 16.48; F67 4.90 1.29 14.39; F68 6.23 5.05 14.83; F69 3.80 5.02 14.85; F70 6.86 2.71 14.83; F71 2.95 2.71 14.57", "the saddle": "Mo49 3.65 5.17 12.65; Mo51 5.50 -0.02 12.64; Mo52 4.50 2.52 12.47; Mo53 6.37 5.16 12.67; Mo56 7.30 2.58 12.70; Mo62 3.65 -2.58 12.58; Mo63 2.67 -0.02 12.51; Mo64 1.82 2.61 12.73; W65 4.94 3.50 14.70; F66 4.66 2.84 16.46; F67 4.80 1.19 14.31; F68 6.18 5.04 14.83; F69 3.76 5.06 14.85; F70 6.76 2.68 14.83; F71 2.90 2.74 14.63", "the path's end": "Mo49 3.66 5.13 12.73; Mo51 5.55 -0.07 12.60; Mo52 4.59 2.56 12.62; Mo53 6.41 5.21 12.61; Mo56 7.24 2.60 12.73; Mo62 3.66 -2.56 12.62; Mo63 2.67 0.00 12.63; Mo64 1.75 2.61 12.58; W65 5.49 3.65 14.76; F66 4.70 2.34 15.80; F67 3.97 -0.86 14.08; F68 6.51 5.34 14.77; F69 3.94 4.84 15.00; F70 7.23 2.77 15.00; F71 2.95 1.67 14.03"}, "notes_on_the_results": {"doubts": ["At the path's start W65–F67 lengthened by over a fifth already. No saddle was located for that, and one may lie higher.", "By the path's start, Mo49–W65, Mo53–W65, Mo56–W65 and Mo64–F71 formed, and W65–F71 lengthened by over a fifth too. The equation doesn't show that, and the energies include it.", "By the path's end, Mo52–F71 and Mo63–F71 formed too. The equation doesn't show that, and the energies include it.", "One of the potential's lowest adsorbed complexes reacted as DFT relaxed it, by this step or another, so there may be a way with no barrier, or a deeper well before the saddle."]}, "run_times": ["search for the step's paths with the learned potential PET-MAD and D3(BJ) (71 atoms): 2,137 s on 16 vCPUs (AMD EPYC).", "first guesses at the step's saddles with the learned potential PET-MAD and D3(BJ) (71 atoms): 201 s on 16 vCPUs (AMD EPYC).", "searches for saddles and their ends with a learned potential, and not DFT, 3 runs (71 atoms): 34 to 447 s each on one shared H100.", "turning groups about their bonds, with no energies: 4 s on 4 vCPUs (AMD EPYC).", "relaxations with a learned potential, and not DFT, 2 runs (71 atoms): 31 to 56 s each on one shared H100.", "checks of the proposed structures with the learned potential PET-MAD and D3(BJ), 2 runs (71 atoms): 16 to 114 s each on 8 vCPUs (AMD EPYC, Intel Xeon).", "r²SCAN+rVV10 relaxation in our DFT code, with the learned potential PET-MAD choosing the steps, 8 runs (64 to 71 atoms): 114 to 956 s each on 16 vCPUs (AMD EPYC, Intel Xeon).", "r²SCAN+rVV10 single point in our DFT code, with a search for lower electronic states, 11 runs (64 to 71 atoms): 623 to 3,116 s each on 16 vCPUs (AMD EPYC, Intel Xeon).", "r²SCAN+rVV10 relaxation of a molecule in our DFT code, with the learned potential PET-MAD choosing the steps (7 atoms): 19 s on 8 vCPUs (AMD EPYC).", "r²SCAN+rVV10 single point of a molecule in our DFT code, with a search for lower electronic states (7 atoms): 31 s on 8 vCPUs (AMD EPYC).", "r²SCAN+rVV10 search for saddles and their ends in our DFT code, with the learned potential PET-MAD choosing the steps (71 atoms): 12,577 s on 16 vCPUs (AMD EPYC).", "r²SCAN+rVV10 relaxation in our DFT code, with the learned potential PET-MAD choosing the steps (71 atoms): 812 s on 32 vCPUs (AMD EPYC).", "r²SCAN+rVV10 single point in our DFT code, with a search for lower electronic states (71 atoms): 384 s on 32 vCPUs (AMD EPYC).", "search for the lowest product with the learned potential PET-MAD and D3(BJ) (71 atoms): 489 s on 16 vCPUs (AMD EPYC).", "rev-vdW-DF2 single point in our DFT code, with a search for lower electronic states, 2 runs (64 to 71 atoms): 421 to 465 s each on 16 vCPUs (AMD EPYC).", "RPBE single point in our DFT code, with a search for lower electronic states, 2 runs (64 to 71 atoms): 399 to 492 s each on 16 vCPUs (AMD EPYC).", "rev-vdW-DF2 single point of a molecule in our DFT code, with a search for lower electronic states (7 atoms): 14 s on 8 vCPUs (AMD EPYC).", "RPBE single point of a molecule in our DFT code, with a search for lower electronic states (7 atoms): 11 s on 8 vCPUs (AMD EPYC).", "rev-vdW-DF2 single points on 3 structures in our DFT code, with a search for lower electronic states (71 atoms): 1,465 s on 16 vCPUs (AMD EPYC).", "RPBE single points on 3 structures in our DFT code, with a search for lower electronic states (71 atoms): 1,611 s on 16 vCPUs (AMD EPYC).", "r²SCAN+rVV10 force constants by finite differences in our DFT code, 4 runs (64 to 71 atoms): 288 to 3,323 s each on 16 vCPUs (AMD EPYC).", "r²SCAN+rVV10 force constants by finite differences in our DFT code (7 atoms): 131 s on 8 vCPUs (AMD EPYC)."]}